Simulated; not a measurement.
{"material": "CaSnO₃/K₀.₅Ag₀.₅TaO₃ on KTa₀.₂₅Nb₀.₇₅O₃(001)", "family": "junctions of perovskite oxides", "design": {"substrate": "KTa0.25Nb0.75O3", "face": "001", "first": "CaSnO3", "second": "K0.5Ag0.5TaO3"}, "junction": "CaSnO₃/K₀.₅Ag₀.₅TaO₃ on KTa₀.₂₅Nb₀.₇₅O₃(001)", "structure": "perovskite", "substrate": "KTa₀.₂₅Nb₀.₇₅O₃", "face": "(001)", "method": {"program": "dft", "version": "0.2.0 for most permittivities and relaxations of superlattices", "settings": "PAW at 520 eV. Each layer is relaxed in r²SCAN as a strained bulk crystal. Its band edges are those of a dielectric-dependent hybrid, which is PBE0 with its share of exact exchange set once to the inverse of the layer's electronic permittivity in r²SCAN. r²SCAN adds the shifts from a finer k-mesh and from spin–orbit coupling. The potentials at the atoms of an r²SCAN superlattice line up the two layers, whose middles are held while the interfaces relax, and the barriers are the mean of its two interfaces'."}, "check_against_measurements": {"summary": "The barrier for holes was compared with five measured junctions (Schafranek et al., 2011; Treske et al., 2015; Baniecki et al., 2017; Kim et al., 2019; Hoffmann et al., 2026), which are too few for a verdict. Two of the five are photoemission values that their authors think 0.3 and 0.4 eV too small, and two more junctions were left out since laboratories disagree. Its mean error was 0.58 eV in a value, more than the measured values' mean size of 0.34 eV, and 0.43 eV in a change between two junctions, which beats predicting no change (0.73 eV) only through one of the five. Two barriers calculated as 1.1 eV were measured as 0.16 and 0.30 eV, and one calculated as −0.54 eV as 0.15 eV. HSE06, which hadn't been chosen beforehand, did better on the same five, with 0.37 eV in a value and 0.16 eV in a change. The barrier for electrons did worse than predicting no change, with a mean error of 1.2 eV on six junctions, whose values were derived from valence offsets and gaps, or from tunnelling fits that their authors call underestimates (Kim et al., 2017 and 2019; Cho et al., 2021). Alloys and the gaps are unchecked.", "properties": {"barrier for holes": {"bar": "missed, with too few cases, an error in a change of 0.43 eV, against a bar of 0.35 and 0.73 for predicting no change, and an error in a value of 0.58 eV, against a bar of 0.17", "least_change_taken_as_resolved": "0.75 eV"}}, "failed": {"barrier for electrons": "an error in a change of 0.83 eV, against a bar of 0.13 and 0.27 for predicting no change"}}, "warnings": "An alloy is one small ordered cell, the interfaces are undoped, and the atoms don't vibrate. Whether a layer could be grown, or would relax its strain, separate or take another structure, is untested. Each bulk layer keeps a centre of inversion, so a ferroelectric is calculated unpolarised. The superlattice's free planes can polarise. In five junctions with a titanate, barring their moves in the plane changed the r²SCAN line-up by up to 0.05 eV. Relaxed in the DFT code's r²SCAN, eleven alloys' lattice constants lay from 0.1% below to 0.8% above the interpolated ones, so an alloy's strains can be out by that much. Two B cations in equal amounts are in rock-salt order, whose gap may be far from a random alloy's. The layers share an AO plane at one interface and a BO₂ plane at the other, and the barriers are the mean of the two. Those planes leave no charge even where the cations' valences differ, so any electron gas is left out.", "definitions": "The barrier for electrons is the second layer's conduction edge less the first's, and that for holes is the first's valence edge less the second's. Of the four methods, the last is the result, and the only one that the check against measurements speaks of. The substrate only sets the lattice in the plane. Strain is positive under tension, against a lattice that in an alloy is interpolated linearly between calculated ones.", "barriers_from_the_first_layer_into_the_second_eV": {"r²SCAN": {"electrons": -0.205, "holes": -0.403}, "HSE06": {"electrons": -0.068, "holes": -0.465}, "dielectric-dependent hybrid": {"electrons": -0.216, "holes": -0.85}, "that hybrid with spin–orbit coupling": {"electrons": -0.365, "holes": -0.859}}, "calculated_alignment": "straddling (type I)", "layers": [{"material": "CaSnO₃", "is_an_ordered_model_of_an_alloy": false, "strains_along_the_cell_vectors_in_the_plane_percent": [1.0, 1.0], "principal_strains_in_the_plane_percent": [1.0, 1.0], "strain_along_the_growth_percent": -0.77, "mean_bonds_A": {"Sn–O": 2.071}, "mean_B_O_B_angles_degrees": {"in the plane": 148.2, "across the plane": 144.7}, "electronic_permittivity_r2scan": 3.96, "share_of_exact_exchange": 0.252, "orbitals_of_the_edges_r2scan": {"valence": {"O 2p": 0.99, "Sn 4d": 0.007}, "conduction": {"O 2s": 0.239, "O 2p": 0.233, "Sn 5s": 0.383, "Ca 3s": 0.007, "Ca 4s": 0.137}}, "gap_eV": {"r²SCAN": 3.163, "HSE06": 4.055, "dielectric-dependent hybrid": 4.797, "that hybrid with spin–orbit coupling": 4.801}, "structure_before_relaxing_A": {"symbols": ["O", "O", "O", "O", "O", "O", "O", "O", "O", "O", "O", "O", "Sn", "Sn", "Sn", "Sn", "Ca", "Ca", "Ca", "Ca"], "cell": [[5.649, 0.0, 0.0], [0.0, 5.649, 0.0], [0.0, 0.0, 7.861864]], "positions": [[1.271025, 1.553475, -0.196564], [4.095525, 1.271025, 0.196564], [1.553475, 4.377975, -0.196564], [4.377975, 4.095525, 0.196564], [0.282425, 0.0, 1.965466], [2.542075, 2.8245, 1.965466], [1.271025, 1.553475, 4.127496], [4.095525, 1.271025, 3.734368], [1.553475, 4.377975, 4.127496], [4.377975, 4.095525, 3.734368], [-0.282425, 0.0, 5.896398], [3.106925, 2.8245, 5.896398], [0.0, 0.0, 0.0], [2.8245, 2.8245, 0.0], [0.0, 0.0, 3.930932], [2.8245, 2.8245, 3.930932], [2.8245, 0.0, 1.965466], [0.0, 2.8245, 1.965466], [2.8245, 0.0, 5.896398], [0.0, 2.8245, 5.896398]]}, "structure_after_relaxing_A": {"symbols": ["O", "O", "O", "O", "O", "O", "O", "O", "O", "O", "O", "O", "Sn", "Sn", "Sn", "Sn", "Ca", "Ca", "Ca", "Ca"], "cell": [[5.649, 0.0, 0.0], [0.0, 5.649, 0.0], [0.0, 0.0, 7.848222]], "positions": [[1.13561, 1.67992, 7.42837], [3.96011, 1.14458, 0.419852], [1.68889, 4.50442, 7.42837], [4.51339, 3.96908, 0.419852], [0.584696, 0.216607, 1.962055], [2.239804, 3.041107, 1.962055], [1.13561, 1.67992, 4.343963], [3.96011, 1.14458, 3.504259], [1.68889, 4.50442, 4.343963], [4.51339, 3.96908, 3.504259], [5.064304, -0.216607, 5.886166], [3.409196, 2.607893, 5.886166], [0.0, -0.0, -0.0], [2.8245, 2.8245, -0.0], [0.0, 0.0, 3.924111], [2.8245, 2.8245, 3.924111], [2.887421, -0.271471, 1.962055], [-0.062921, 2.553029, 1.962055], [2.761579, 0.271471, 5.886166], [0.062921, 3.095971, 5.886166]]}}, {"material": "K₀.₅Ag₀.₅TaO₃", "is_an_ordered_model_of_an_alloy": true, "strains_along_the_cell_vectors_in_the_plane_percent": [0.91, 0.91], "principal_strains_in_the_plane_percent": [0.91, 0.91], "strain_along_the_growth_percent": 0.17, "mean_bonds_A": {"Ta–O": 1.992}, "mean_B_O_B_angles_degrees": {"in the plane": 179.9, "across the plane": 180.0}, "electronic_permittivity_r2scan": 5.33, "share_of_exact_exchange": 0.188, "orbitals_of_the_edges_r2scan": {"valence": {"O 2p": 0.834, "Ag 4d": 0.165}, "conduction": {"Ta 5d": 0.98, "Ag 4d": 0.019}}, "gap_eV": {"r²SCAN": 2.556, "HSE06": 3.522, "dielectric-dependent hybrid": 3.732, "that hybrid with spin–orbit coupling": 3.577}, "structure_before_relaxing_A": {"symbols": ["O", "O", "O", "O", "O", "O", "O", "O", "O", "O", "O", "O", "Ta", "Ta", "Ta", "Ta", "K", "Ag", "K", "Ag"], "cell": [[5.649, 0.0, 0.0], [0.0, 5.649, 0.0], [0.0, 0.0, 7.874037]], "positions": [[1.271025, 1.553475, -0.196845], [4.095525, 1.271025, 0.196845], [1.553475, 4.377975, -0.196845], [4.377975, 4.095525, 0.196845], [0.282458, 0.0, 1.968509], [2.542042, 2.8245, 1.968509], [1.271025, 1.553475, 4.133864], [4.095525, 1.271025, 3.740173], [1.553475, 4.377975, 4.133864], [4.377975, 4.095525, 3.740173], [-0.282458, 0.0, 5.905528], [3.106958, 2.8245, 5.905528], [0.0, 0.0, 0.0], [2.8245, 2.8245, 0.0], [0.0, 0.0, 3.937018], [2.8245, 2.8245, 3.937018], [2.8245, 0.0, 1.968509], [0.0, 2.8245, 1.968509], [2.8245, 0.0, 5.905528], [0.0, 2.8245, 5.905528]]}, "structure_after_relaxing_A": {"symbols": ["O", "O", "O", "O", "O", "O", "O", "O", "O", "O", "O", "O", "Ta", "Ta", "Ta", "Ta", "K", "Ag", "K", "Ag"], "cell": [[5.649, 0.0, 0.0], [0.0, 5.649, 0.0], [0.0, 0.0, 7.930569]], "positions": [[1.413522, 1.410967, 7.930212], [4.236792, 1.412272, -1.4e-05], [1.412208, 4.236728, 7.930583], [4.235478, 4.238033, 0.000358], [6e-06, 0.000158, 1.982642], [2.823988, 2.82437, 1.982642], [1.413522, 1.410967, 3.965642], [4.236792, 1.412272, 3.965298], [1.412208, 4.236728, 3.965271], [4.235478, 4.238033, 3.964927], [5.648994, -0.000158, 5.947927], [2.825012, 2.82463, 5.947927], [-0.0, -0.0, 0.0], [2.8245, 2.8245, 0.0], [-0.0, -0.0, 3.965285], [2.8245, 2.8245, 3.965285], [2.824258, 7.7e-05, 1.982642], [0.000481, 2.824216, 1.982642], [2.824742, -7.7e-05, 5.947927], [-0.000481, 2.824784, 5.947927]]}}], "superlattice": {"thicknesses_A": {"CaSnO₃": 21.6, "K₀.₅Ag₀.₅TaO₃": 25.8}, "atoms_held": [1, 3, 6, 8, 11, 14, 17, 20, 23, 26, 29, 31, 34, 36, 39, 42, 45, 48, 51, 53, 56, 59, 63, 66, 70, 73, 76, 79, 82, 85, 89, 92, 95, 98, 102, 105, 108, 111, 115, 118], "structure_before_relaxing_A": {"symbols": ["O", "O", "O", "O", "O", "O", "O", "O", "O", "O", "O", "O", "O", "O", "O", "O", "O", "O", "O", "O", "O", "O", "O", "O", "O", "O", "O", "O", "O", "O", "O", "O", "O", "Sn", "Sn", "Sn", "Sn", "Sn", "Sn", "Sn", "Sn", "Sn", "Sn", "Sn", "Ca", "Ca", "Ca", "Ca", "Ca", "Ca", "Ca", "Ca", "Ca", "Ca", "Ca", "O", "O", "O", "O", "O", "O", "O", "O", "O", "O", "O", "O", "O", "O", "O", "O", "O", "O", "O", "O", "O", "O", "O", "O", "O", "O", "O", "O", "O", "O", "O", "O", "O", "O", "O", "O", "O", "O", "O", "Ta", "Ta", "Ta", "Ta", "Ta", "Ta", "Ta", "Ta", "Ta", "Ta", "Ta", "Ta", "Ta", "K", "K", "K", "Ag", "Ag", "Ag", "K", "K", "K", "K", "Ag", "Ag", "Ag"], "cell": [[5.649, 0.0, 0.0], [0.0, 5.649, 0.0], [0.0, 0.0, 47.35696]], "positions": [[1.13561, 1.67992, 46.937108], [1.13561, 1.67992, 7.42837], [1.13561, 1.67992, 15.276592], [3.96011, 1.14458, 8.268074], [3.96011, 1.14458, 16.116296], [1.68889, 4.50442, 46.937108], [1.68889, 4.50442, 7.42837], [1.68889, 4.50442, 15.276592], [4.51339, 3.96908, 8.268074], [4.51339, 3.96908, 16.116296], [0.584696, 0.216607, 1.962055], [0.584696, 0.216607, 9.810277], [0.584696, 0.216607, 17.658499], [2.239804, 3.041107, 1.962055], [2.239804, 3.041107, 9.810277], [2.239804, 3.041107, 17.658499], [1.13561, 1.67992, 4.343963], [1.13561, 1.67992, 12.192185], [1.13561, 1.67992, 20.040407], [3.96011, 1.14458, 3.504259], [3.96011, 1.14458, 11.352481], [3.96011, 1.14458, 19.200703], [1.68889, 4.50442, 4.343963], [1.68889, 4.50442, 12.192185], [1.68889, 4.50442, 20.040407], [4.51339, 3.96908, 3.504259], [4.51339, 3.96908, 11.352481], [4.51339, 3.96908, 19.200703], [5.064304, 5.432393, 5.886166], [5.064304, 5.432393, 13.734388], [3.409196, 2.607893, 5.886166], [3.409196, 2.607893, 13.734388], [3.409196, 2.607893, 21.58261], [-0.0, -0.0, 0.0], [-0.0, -0.0, 7.848222], [-0.0, -0.0, 15.696444], [2.8245, 2.8245, 7.848222], [2.8245, 2.8245, 15.696444], [-0.0, -0.0, 3.924111], [-0.0, -0.0, 11.772333], [-0.0, -0.0, 19.620555], [2.8245, 2.8245, 3.924111], [2.8245, 2.8245, 11.772333], [2.8245, 2.8245, 19.620555], [2.887421, 5.377529, 1.962055], [2.887421, 5.377529, 9.810277], [2.887421, 5.377529, 17.658499], [5.586079, 2.553029, 1.962055], [5.586079, 2.553029, 9.810277], [5.586079, 2.553029, 17.658499], [2.761579, 0.271471, 5.886166], [2.761579, 0.271471, 13.734388], [0.062921, 3.095971, 5.886166], [0.062921, 3.095971, 13.734388], [0.062921, 3.095971, 21.58261], [1.413522, 1.410967, 23.564896], [1.413522, 1.410967, 31.495465], [1.413522, 1.410967, 39.426034], [4.236792, 1.412272, 23.565239], [4.236792, 1.412272, 31.495808], [4.236792, 1.412272, 39.426377], [4.236792, 1.412272, 47.356946], [1.412208, 4.236728, 23.565267], [1.412208, 4.236728, 31.495836], [1.412208, 4.236728, 39.426405], [4.235478, 4.238033, 23.565611], [4.235478, 4.238033, 31.49618], [4.235478, 4.238033, 39.426749], [4.235478, 4.238033, 0.000358], [6e-06, 0.000158, 25.547895], [6e-06, 0.000158, 33.478464], [6e-06, 0.000158, 41.409033], [2.823988, 2.82437, 25.547895], [2.823988, 2.82437, 33.478464], [2.823988, 2.82437, 41.409033], [1.413522, 1.410967, 27.530895], [1.413522, 1.410967, 35.461464], [1.413522, 1.410967, 43.392033], [4.236792, 1.412272, 27.530551], [4.236792, 1.412272, 35.46112], [4.236792, 1.412272, 43.391689], [1.412208, 4.236728, 27.530524], [1.412208, 4.236728, 35.461093], [1.412208, 4.236728, 43.391662], [4.235478, 4.238033, 27.53018], [4.235478, 4.238033, 35.460749], [4.235478, 4.238033, 43.391318], [5.648994, 5.648842, 21.582611], [5.648994, 5.648842, 29.51318], [5.648994, 5.648842, 37.443749], [5.648994, 5.648842, 45.374318], [2.825012, 2.82463, 29.51318], [2.825012, 2.82463, 37.443749], [2.825012, 2.82463, 45.374318], [-0.0, -0.0, 23.565253], [-0.0, -0.0, 31.495822], [-0.0, -0.0, 39.426391], [2.8245, 2.8245, 23.565253], [2.8245, 2.8245, 31.495822], [2.8245, 2.8245, 39.426391], [2.8245, 2.8245, -0.0], [-0.0, -0.0, 27.530538], [-0.0, -0.0, 35.461107], [-0.0, -0.0, 43.391676], [2.8245, 2.8245, 27.530538], [2.8245, 2.8245, 35.461107], [2.8245, 2.8245, 43.391676], [2.824258, 7.7e-05, 25.547895], [2.824258, 7.7e-05, 33.478464], [2.824258, 7.7e-05, 41.409033], [0.000481, 2.824216, 25.547895], [0.000481, 2.824216, 33.478464], [0.000481, 2.824216, 41.409033], [2.824742, 5.648923, 21.582611], [2.824742, 5.648923, 29.51318], [2.824742, 5.648923, 37.443749], [2.824742, 5.648923, 45.374318], [5.648519, 2.824784, 29.51318], [5.648519, 2.824784, 37.443749], [5.648519, 2.824784, 45.374318]]}, "structure_after_relaxing_A": {"symbols": ["O", "O", "O", "O", "O", "O", "O", "O", "O", "O", "O", "O", "O", "O", "O", "O", "O", "O", "O", "O", "O", "O", "O", "O", "O", "O", "O", "O", "O", "O", "O", "O", "O", "Sn", "Sn", "Sn", "Sn", "Sn", "Sn", "Sn", "Sn", "Sn", "Sn", "Sn", "Ca", "Ca", "Ca", "Ca", "Ca", "Ca", "Ca", "Ca", "Ca", "Ca", "Ca", "O", "O", "O", "O", "O", "O", "O", "O", "O", "O", "O", "O", "O", "O", "O", "O", "O", "O", "O", "O", "O", "O", "O", "O", "O", "O", "O", "O", "O", "O", "O", "O", "O", "O", "O", "O", "O", "O", "O", "Ta", "Ta", "Ta", "Ta", "Ta", "Ta", "Ta", "Ta", "Ta", "Ta", "Ta", "Ta", "Ta", "K", "K", "K", "Ag", "Ag", "Ag", "K", "K", "K", "K", "Ag", "Ag", "Ag"], "cell": [[5.649, 0.0, 0.0], [0.0, 5.649, 0.0], [0.0, 0.0, 47.35696]], "positions": [[1.158396, 1.731848, 47.117088], [1.13561, 1.67992, 7.42837], [1.137071, 1.674508, 15.251221], [3.96011, 1.14458, 8.268074], [3.945898, 1.137939, 16.108784], [1.663843, 4.469932, 47.275871], [1.68889, 4.50442, 7.42837], [1.683329, 4.505638, 15.279033], [4.51339, 3.96908, 8.268074], [4.504786, 3.977615, 16.139762], [0.510499, 0.240365, 1.965496], [0.584696, 0.216607, 9.810277], [0.562343, 0.234767, 17.647513], [2.324793, 2.936308, 1.950915], [2.239804, 3.041107, 9.810277], [2.243238, 3.017688, 17.636833], [1.132352, 1.683196, 4.35016], [1.13561, 1.67992, 12.192185], [1.035944, 1.72963, 19.987844], [3.936394, 1.132511, 3.518393], [3.96011, 1.14458, 11.352481], [3.961834, 1.184957, 19.212118], [1.690827, 4.514795, 4.295033], [1.68889, 4.50442, 12.192185], [1.528159, 4.392143, 19.923977], [4.513422, 3.965024, 3.488984], [4.51339, 3.96908, 11.352481], [4.426337, 4.009047, 19.306959], [5.062239, 5.426086, 5.885838], [5.064304, 5.432393, 13.734388], [3.410046, 2.612999, 5.888286], [3.409196, 2.607893, 13.734388], [3.214137, 2.816754, 21.650998], [-0.013527, 0.00125, -0.006113], [0.0, 0.0, 7.848222], [-0.007859, 0.010978, 15.692682], [2.8245, 2.8245, 7.848222], [2.820719, 2.821388, 15.690125], [-0.02094, 0.012834, 3.926473], [0.0, 0.0, 11.772333], [-0.011942, 0.015265, 19.603202], [2.82939, 2.824137, 3.932248], [2.8245, 2.8245, 11.772333], [2.755604, 2.798988, 19.612182], [2.841068, 5.410697, 1.94635], [2.887421, 5.377529, 9.810277], [2.866495, 5.373243, 17.65561], [5.588294, 2.602553, 1.901006], [5.586079, 2.553029, 9.810277], [5.571577, 2.593047, 17.716328], [2.753039, 0.271351, 5.876261], [2.761579, 0.271471, 13.734388], [0.062397, 3.095504, 5.889075], [0.062921, 3.095971, 13.734388], [0.01079, 3.112055, 21.543854], [1.344369, 1.487279, 23.398636], [1.413522, 1.410967, 31.495465], [1.412638, 1.404314, 39.396883], [4.199888, 1.36357, 23.707235], [4.236792, 1.412272, 31.495808], [4.230796, 1.410397, 39.444594], [3.986441, 1.291388, 47.700988], [1.450937, 4.244863, 23.413474], [1.412208, 4.236728, 31.495836], [1.398792, 4.225198, 39.402859], [4.323378, 4.15547, 23.745765], [4.235478, 4.238033, 31.49618], [4.223257, 4.237498, 39.452092], [4.349621, 4.073571, 0.385487], [0.124626, -0.014404, 25.560722], [6e-06, 0.000158, 33.478464], [0.062582, -0.001587, 41.40882], [2.671755, 2.811487, 25.555959], [2.823988, 2.82437, 33.478464], [2.739314, 2.808364, 41.405171], [1.420641, 1.400968, 27.5946], [1.413522, 1.410967, 35.461464], [1.416285, 1.41755, 43.477422], [4.237561, 1.406976, 27.485215], [4.236792, 1.412272, 35.46112], [4.229883, 1.396745, 43.319389], [1.41128, 4.230764, 27.592634], [1.412208, 4.236728, 35.461093], [1.442278, 4.236382, 43.449113], [4.235714, 4.229795, 27.4769], [4.235478, 4.238033, 35.460749], [4.255101, 4.216437, 43.26483], [5.389313, 5.518374, 21.676409], [5.619424, 5.633496, 29.513744], [5.648994, 5.648842, 37.443749], [5.484982, 5.550431, 45.336547], [2.863525, 2.822558, 29.51351], [2.825012, 2.82463, 37.443749], [3.067381, 2.855086, 45.387245], [-0.008885, 0.112871, 23.581218], [0.0, 0.0, 31.495822], [0.036943, 0.041375, 39.43532], [2.857021, 2.915129, 23.574092], [2.8245, 2.8245, 31.495822], [2.854027, 2.85942, 39.422845], [2.753067, 2.844241, -0.029294], [0.012737, 0.073062, 27.537736], [0.0, 0.0, 35.461107], [-0.004389, 0.079049, 43.407274], [2.821737, 2.887727, 27.534843], [2.8245, 2.8245, 35.461107], [2.841338, 2.900459, 43.371601], [2.826593, 0.031048, 25.574681], [2.824258, 7.7e-05, 33.478464], [2.831631, 0.028782, 41.400906], [0.020608, 2.908867, 25.612881], [0.000481, 2.824216, 33.478464], [0.022832, 2.883282, 41.398586], [2.808901, 5.758085, 21.594094], [2.830995, 5.664685, 29.521557], [2.824742, 5.648923, 37.443749], [2.820746, 5.716364, 45.336541], [5.64765, 2.862648, 29.53479], [5.648519, 2.824784, 37.443749], [5.632106, 2.891517, 45.319534]]}}, "run_times": ["r²SCAN relaxation of a strained layer in the DFT code, 4 runs (20 atoms): 49 to 113 s each on 16 vCPUs (AMD EPYC, Intel Xeon).", "r²SCAN bands and permittivity of a strained layer in the DFT code, 2 runs (20 atoms): 53 to 167 s each on 16 vCPUs (AMD EPYC, Intel Xeon).", "r²SCAN, HSE06, dielectric-dependent hybrid and spin–orbit levels of a strained layer in the DFT code, 2 runs (20 atoms): 118 to 230 s each on 16 vCPUs (AMD EPYC, Intel Xeon).", "r²SCAN relaxation of the superlattice (120 atoms): 292 s on 16 vCPUs (Intel Xeon)."]}